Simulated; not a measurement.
{"material": "HfO2 with Sr on 9.38% of the cation sites and compensating vacancies on 4.69% of the O sites, stress-free", "series": ["Fluorite oxides with 3 Sr on cation sites and 3 anion vacancies, in a cell of 32 formula units, stress-free: the host changes", "HfO2 with n Sr on cation sites and n anion vacancies, in a cell of 32 formula units, stress-free: the number n changes", "HfO2 with 3 X on cation sites and 3 anion vacancies, in a cell of 32 formula units, stress-free: the element X changes"], "method": "Plane-wave PAW DFT in our DFT code, with static nuclei, in a neutral periodic cell of 32 formula units, Hf29Sr3O61. Structures were searched with the learned potential PET-MAD, which also proposed the steps, and relaxed on r²SCAN+rVV10's forces at the k-point (¼, ¼, ¼). Values in r²SCAN, PBEsol and LDA are each relaxed again in that functional, on its own lattice, and HSE06's are single points on the r²SCAN+rVV10 structures. Energies, gaps and charges are taken on four k-points that include Γ, after a search for lower electronic states, which also tries spin in the main method, and in the others if the gap is narrow. A gap is between the last filled and the first empty level there, a defect's included. The smooth cutoff is centred at 570 eV, or 510 eV in HSE06. The cell's edges are free and its angles held. The polar phase's long axis is a, its polar and spacer layers alternate along b, and its polar axis is c. Space groups are those of the pure oxides. The starting state was tested for a plateau by relaxing its atoms further, towards 0.001 eV/Å, and then its cell if they moved, and any fall of over 0.5 meV per formula unit was kept. The reversed states and any minimum on a route weren't tested so. The cations are in one fixed quasi-random arrangement. Coordinations are Hoppe's effective ones, with their weighted bond lengths. The dopants' and vacancies' sites aren't searched again in the reversed state, so it can differ in energy. Uniform reversal is a climbing elastic band on which the rows of anions along c are held in step, as is the ions' net shift along a and b. The atoms are otherwise free. A barrier is its top over the starting state. That top wasn't tested for a second unstable direction, so a lower way may lie beside it. The polarisation is half the charge that a reversal moves along c, by Berry phases. Those phases, and the images' and the reversed state's energies, are at (¼, ¼, ¼). The steepest slope is the field along c at which the band's own path would run downhill throughout. Nothing is relaxed in a field, so it only estimates the intrinsic coercive field. Real films switch by nuclei and moving walls, at lower fields.", "known_errors": ["The checks against measurements give mean differences, for r²SCAN+rVV10 unless another method is named. Our marks were set beforehand. A value's is in brackets, and changes between compositions or stresses have to be within 50% of their size, with 80% going the right way.", "The polarisation by the tetragonal route, against spontaneous ones inferred from Y-doped HfO2 films: 12% off on 3 values (mark 20%). This met our marks.", "That polarisation, against √3 times the remanent one of (111) HfO2 films with Ce, Y or Zr: 2.1 times as large on 5 values (mark 20%); the changes are 46% off; 2 of 2 go the right way. This missed our marks. A remanent value counts only the part of a film that is polar and switches.", "The steepest slope of a uniform reversal's energy against its polarisation, on the route where it's least, against the coercive fields along c of (111) HfO2 films with Ce, Y or Zr: 7.7 times as large on 5 values (mark 50%). This missed our marks. Films switch by nuclei and moving walls.", "Barriers have no measured values. Other dopants weren't checked, nor the effects of vacancies or strain.", "VASP's r²SCAN+rVV10 differs by 4% on 22 barriers (of 74 meV per formula unit on average).", "In undoped crystals, on 24 barriers (of 106 meV per formula unit on average), the differences from the RPA are 5% for r²SCAN+rVV10, 7% for r²SCAN, 5% for PBEsol, 9% for LDA and 12% for HSE06.", "The free path is searched twice, the second time harder, and the lower sound one is kept. ", "Our DFT code warns that the Berry phases' mesh is coarse, but 2×2×4 k-points changed 15 polarisations by 0.3% at most.", "Another quasi-random arrangement of the dopants changed 48 uniform barriers by 11% on average, and 37 meV per formula unit at most."], "doubts": ["Some of these results are doubtful; see the notes after them."], "starting_state": {"r²SCAN+rVV10": {"a_b_c_A": [5.219, 5.099, 5.124], "volume_per_cation_site_A3": 34.09, "by_element": {"Sr": {"coordination": 7.0, "bond_A": 2.459, "bader_charge_e": 1.6}, "Hf": {"coordination": 6.3, "bond_A": 2.118, "bader_charge_e": 2.72}, "O": {"coordination": 3.2, "bond_A": 2.126, "bader_charge_e": -1.37}}, "mean_anion_shifts_from_fluorite_A": {"tetragonal_along_a": 0.256, "polar_along_c": 0.201, "antipolar_along_c": 0.207}}, "gap_eV": {"r²SCAN+rVV10": 4.4, "HSE06": 5.48}}, "uniform_reversal": {"by the tetragonal structure": {"motion": "The threefold oxygens go back through their fluorite sites, and the same layers end polar.", "no_band_to_a_reversed_state": "In r²SCAN+rVV10 the reversed state relaxed to a structure nearer to the cubic phase. It ended 0.33 Å rms from the pure cubic phase, with 5 atoms over 0.7 Å from its sites, and 16% of the way to the polar phase.", "barrier_to_the_tetragonal_phase_meV_per_formula_unit": {"r²SCAN+rVV10": 1.9, "HSE06": 0.4}, "r²SCAN+rVV10": {"tetragonal_minimum": "a distorted one, in which only 61% of the Hf and Zr that could have eight bonds keep them", "anions'_mean_travel_against_the_cations_A": 0.175, "effective_charge_of_an_anion_over_that_travel_e": -2.01, "images": {"charge_switched_uC_per_cm2": [0.0, 5.5, 10.0, 15.4, 21.5, 27.7, 31.5], "energy_meV_per_formula_unit": [0.0, 1.9, -1.2, -10.8, -24.6, -41.7, -49.4], "largest_force_left_eV_per_A": 0.07}}, "top": {"r²SCAN+rVV10": {"a_b_c_A": [5.207, 5.103, 5.131], "volume_per_cation_site_A3": 34.08, "by_element": {"Sr": {"coordination": 7.1, "bond_A": 2.456, "bader_charge_e": 1.6}, "Hf": {"coordination": 6.3, "bond_A": 2.119, "bader_charge_e": 2.72}, "O": {"coordination": 3.2, "bond_A": 2.128, "bader_charge_e": -1.37}}, "mean_anion_shifts_from_fluorite_A": {"tetragonal_along_a": 0.237, "polar_along_c": 0.168, "antipolar_along_c": 0.166}}, "gap_eV": {"r²SCAN+rVV10": 4.52, "HSE06": 5.64}}}, "with the layers changing roles": {"motion": "The spacer layers turn polar as the polar ones turn into spacers. Halfway is the Pbcn structure, or the tetragonal one where the antipolar shift vanishes.", "no_band_to_a_reversed_state": "In r²SCAN+rVV10 the reversed state relaxed to a structure nearer to the tetragonal phase. It ended 0.41 Å rms from the pure tetragonal phase, with 7 atoms over 0.7 Å from its sites, and 26% of the way to the antipolar phase."}, "across the cation planes": {"motion": "The threefold oxygens go on through a plane of cations, by the Pbcm structure. That moves charge the opposite way to the other two routes.", "no_band_to_a_reversed_state": "In r²SCAN+rVV10 the reversed state relaxed to a structure nearer to the cubic phase. It ended 0.43 Å rms from the pure cubic phase, with 9 atoms over 0.7 Å from its sites, and 27% of the way to the antipolar phase."}}, "notes_on_the_results": {"doubts": ["The cell that is listed as the polar phase is strongly distorted, and lies 27% of the way to the tetragonal phase. The other energies count from it.", "In PBEsol, the polar phase relaxed to a structure nearer to the cubic phase. It ended 0.37 Å rms from the pure cubic phase, with 5 atoms over 0.7 Å from its sites, and 15% of the way to the polar phase.", "In LDA, the polar phase relaxed to a structure nearer to the cubic phase. It ended 0.30 Å rms from the pure cubic phase, with 4 atoms over 0.7 Å from its sites, and 16% of the way to the polar phase."]}, "run_times": ["tighter r²SCAN+rVV10 relaxations of the phases in our DFT code, 12 runs (93 atoms): 57 to 160 s each on 8 vCPUs (AMD EPYC, Intel Xeon).", "one route's r²SCAN+rVV10 relaxations and elastic bands in our DFT code, with starts and steps from PET-MAD, 3 runs (93 atoms): 418 to 1,461 s each on 4 vCPUs (AMD EPYC).", "r²SCAN+rVV10 single points in our DFT code, with a search for lower electronic states and Bader charges (93 atoms): 585 s on 16 vCPUs (AMD EPYC).", "the phases, bands and saddle relaxed again in r²SCAN, in our DFT code, with steps from PET-MAD (93 atoms): 226 s on 8 vCPUs (AMD EPYC).", "tighter r²SCAN relaxations of the phases in our DFT code (93 atoms): 283 s on 8 vCPUs (AMD EPYC).", "r²SCAN single points in our DFT code, with a search for lower electronic states (93 atoms): 165 s on 16 vCPUs (AMD EPYC).", "the phases, bands and saddle relaxed again in PBEsol, in our DFT code, with steps from PET-MAD (93 atoms): 269 s on 8 vCPUs (AMD EPYC).", "tighter PBEsol relaxations of the phases in our DFT code (93 atoms): 252 s on 8 vCPUs (Intel Xeon).", "PBEsol single points in our DFT code, with a search for lower electronic states (93 atoms): 29 s on 16 vCPUs (AMD EPYC).", "the phases, bands and saddle relaxed again in LDA, in our DFT code, with steps from PET-MAD (93 atoms): 215 s on 8 vCPUs (AMD EPYC).", "tighter LDA relaxations of the phases in our DFT code (93 atoms): 196 s on 8 vCPUs (Intel Xeon).", "LDA single points in our DFT code, with a search for lower electronic states (93 atoms): 65 s on 16 vCPUs (Intel Xeon).", "HSE06 single points in our DFT code, with a search for lower electronic states (93 atoms): 46 s on one H200.", "r²SCAN+rVV10 single points in our DFT code, with a search for lower electronic states and Berry phases (93 atoms): 416 s on 8 vCPUs (AMD EPYC).", "r²SCAN+rVV10 single points in our DFT code, with a search for lower electronic states (93 atoms): 178 s on 8 vCPUs (AMD EPYC).", "r²SCAN+rVV10 single points in our DFT code, with a search for lower electronic states (93 atoms): 104 s on 16 vCPUs (AMD EPYC)."]}